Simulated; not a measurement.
{"series": "dissociative adsorption, as the reaction changes (crystal: diamond; face: (111); cover of the other sites: H; at two neighbouring top atoms (bare C and bare C))", "what_changes": "the reaction", "about": "These values are gathered from the members' own records, and the series may have further members that aren't given here. A pair of members is compared in the methods that have both. The methods disagree on it if two put it in opposite orders, each by more than any stated margin, and it's otherwise too close to tell if one is within that margin. Signs are counted likewise. A percentage is null where the mean size is within the margin. Agreement between methods doesn't show that they're right.", "quantities": [{"quantity": "the barrier from the lowest earlier minimum on the surface to the saddle, in eV", "methods_and_checks": ["Plane-wave PAW DFT on slabs in the DFT code, with no zero-point terms. A learned potential proposed the structures, r²SCAN+rVV10 converged them, and any other method is a single point on those. This sort of step missed our check against measurements. Against 3 measured activation energies of hydrides' and HCl's sticking on Si(001) and Ge(001), with zero-point terms added and the lowest of our mechanisms for each, r²SCAN+rVV10 was off by 0.33 eV on average (98% of their mean size), and too low in each. On the same structures the error was 0.26 eV (77%) in HSE06-D3(BJ), 0.21 eV (62%) in rev-vdW-DF2, 0.19 eV (57%) in RPBE. An apparent activation energy of sticking is only a rough measure of the saddle's energy from the gas. RPBE has no dispersion term, so can put a state that dispersion binds, as it does a large adsorbed molecule, far too high. The methods' agreement is therefore also counted without it."], "members": [{"member": "B(CH₃)₃(g) → B(CH₃)₂* + CH₃*", "note": "Its own record lists a doubt.", "r²SCAN+rVV10": 0.43, "HSE06-D3(BJ)": 0.39, "rev-vdW-DF2": 0.41, "RPBE": 0.48, "ωB97M-V": 0.28}, {"member": "BH₃(g) → BH₂* + H*", "note": "A path with no barrier was found."}, {"member": "H₂O(g) → OH* + H*", "note": "Its own record lists a doubt. The program warned of one of its states in rev-vdW-DF2 and RPBE.", "r²SCAN+rVV10": 0.56, "HSE06-D3(BJ)": 0.72, "rev-vdW-DF2": 0.28, "RPBE": 0.39}, {"member": "NH₃(g) → NH₂* + H*", "note": "Its own record lists a doubt. The program warned of one of its states in RPBE.", "r²SCAN+rVV10": 0.55, "HSE06-D3(BJ)": 0.63, "rev-vdW-DF2": 0.43, "RPBE": 0.62, "ωB97M-V": 0.72}, {"member": "PH₃(g) → PH₂* + H*", "note": "Its own record lists a doubt. The program warned of one of its states in rev-vdW-DF2 and RPBE.", "r²SCAN+rVV10": 0.03, "HSE06-D3(BJ)": 0.05, "rev-vdW-DF2": -0.02, "RPBE": 0.06, "ωB97M-V": 0.14}], "agreement": {"margin": 0.03, "all methods but RPBE": {"on_each_member's_sign": {"agree": 3, "disagree": 0, "too_close_to_tell": 1}, "on_each_pair's_order": {"agree": 3, "disagree": 2, "too_close_to_tell": 1}}, "all methods": {"on_each_member's_sign": {"agree": 3, "disagree": 0, "too_close_to_tell": 1}, "on_each_pair's_order": {"agree": 3, "disagree": 2, "too_close_to_tell": 1}}, "HSE06-D3(BJ) against r²SCAN+rVV10": {"on_each_member's_sign": {"agree": 3, "disagree": 0, "too_close_to_tell": 1}, "on_each_pair's_order": {"agree": 5, "disagree": 0, "too_close_to_tell": 1}, "mean_difference": 0.055, "mean_absolute_difference_as_percent_of_the_mean_size": 19.1, "mean_absolute_difference_in_changes_between_members_as_percent_of_their_mean_size": 38.6}, "rev-vdW-DF2 against r²SCAN+rVV10": {"on_each_member's_sign": {"agree": 3, "disagree": 0, "too_close_to_tell": 1}, "on_each_pair's_order": {"agree": 3, "disagree": 1, "too_close_to_tell": 2}, "mean_difference": -0.118, "mean_absolute_difference_as_percent_of_the_mean_size": 29.9, "mean_absolute_difference_in_changes_between_members_as_percent_of_their_mean_size": 49.7}, "ωB97M-V against r²SCAN+rVV10": {"on_each_member's_sign": {"agree": 2, "disagree": 0, "too_close_to_tell": 1}, "on_each_pair's_order": {"agree": 3, "disagree": 0}, "mean_difference": 0.0433, "mean_absolute_difference_as_percent_of_the_mean_size": 42.6, "mean_absolute_difference_in_changes_between_members_as_percent_of_their_mean_size": 61.5}, "RPBE against r²SCAN+rVV10": {"on_each_member's_sign": {"agree": 3, "disagree": 0, "too_close_to_tell": 1}, "on_each_pair's_order": {"agree": 4, "disagree": 1, "too_close_to_tell": 1}, "mean_difference": -0.005, "mean_absolute_difference_as_percent_of_the_mean_size": 20.4, "mean_absolute_difference_in_changes_between_members_as_percent_of_their_mean_size": 43.3}}}, {"quantity": "the largest rise on the whole way from the reactants to the products, any desorption included, in eV", "methods_and_checks": ["Plane-wave PAW DFT on slabs in the DFT code, with no zero-point terms. A learned potential proposed the structures, r²SCAN+rVV10 converged them, and any other method is a single point on those. This sort of step missed our check against measurements. Against 3 measured activation energies of hydrides' and HCl's sticking on Si(001) and Ge(001), with zero-point terms added and the lowest of our mechanisms for each, r²SCAN+rVV10 was off by 0.33 eV on average (98% of their mean size), and too low in each. On the same structures the error was 0.26 eV (77%) in HSE06-D3(BJ), 0.21 eV (62%) in rev-vdW-DF2, 0.19 eV (57%) in RPBE. An apparent activation energy of sticking is only a rough measure of the saddle's energy from the gas. RPBE has no dispersion term, so can put a state that dispersion binds, as it does a large adsorbed molecule, far too high. The methods' agreement is therefore also counted without it."], "members": [{"member": "B(CH₃)₃(g) → B(CH₃)₂* + CH₃*", "note": "Its own record lists a doubt.", "r²SCAN+rVV10": 0.43, "HSE06-D3(BJ)": 0.39, "rev-vdW-DF2": 0.41, "RPBE": 1.24, "ωB97M-V": 0.28}, {"member": "BH₃(g) → BH₂* + H*", "note": "No saddle was found. Its own record lists a doubt.", "r²SCAN+rVV10": 0.0}, {"member": "H₂O(g) → OH* + H*", "note": "Its own record lists a doubt. The program warned of one of its states in rev-vdW-DF2 and RPBE.", "r²SCAN+rVV10": 0.56, "HSE06-D3(BJ)": 0.72, "rev-vdW-DF2": 0.28, "RPBE": 0.39}, {"member": "NH₃(g) → NH₂* + H*", "note": "Its own record lists a doubt. The program warned of one of its states in RPBE.", "r²SCAN+rVV10": 0.55, "HSE06-D3(BJ)": 0.63, "rev-vdW-DF2": 0.43, "RPBE": 0.62, "ωB97M-V": 0.72}, {"member": "PH₃(g) → PH₂* + H*", "note": "Its own record lists a doubt. The program warned of one of its states in rev-vdW-DF2 and RPBE.", "r²SCAN+rVV10": 0.03, "HSE06-D3(BJ)": 0.05, "rev-vdW-DF2": 0.0, "RPBE": 0.17, "ωB97M-V": 0.14}], "agreement": {"margin": 0.03, "all methods but RPBE": {"on_each_member's_sign": {"agree": 3, "disagree": 0, "too_close_to_tell": 1}, "on_each_pair's_order": {"agree": 3, "disagree": 2, "too_close_to_tell": 1}}, "all methods": {"on_each_member's_sign": {"agree": 3, "disagree": 0, "too_close_to_tell": 1}, "on_each_pair's_order": {"agree": 3, "disagree": 3}}, "HSE06-D3(BJ) against r²SCAN+rVV10": {"on_each_member's_sign": {"agree": 3, "disagree": 0, "too_close_to_tell": 1}, "on_each_pair's_order": {"agree": 5, "disagree": 0, "too_close_to_tell": 1}, "mean_difference": 0.055, "mean_absolute_difference_as_percent_of_the_mean_size": 19.1, "mean_absolute_difference_in_changes_between_members_as_percent_of_their_mean_size": 38.6}, "rev-vdW-DF2 against r²SCAN+rVV10": {"on_each_member's_sign": {"agree": 3, "disagree": 0, "too_close_to_tell": 1}, "on_each_pair's_order": {"agree": 3, "disagree": 1, "too_close_to_tell": 2}, "mean_difference": -0.113, "mean_absolute_difference_as_percent_of_the_mean_size": 28.7, "mean_absolute_difference_in_changes_between_members_as_percent_of_their_mean_size": 50.9}, "ωB97M-V against r²SCAN+rVV10": {"on_each_member's_sign": {"agree": 2, "disagree": 0, "too_close_to_tell": 1}, "on_each_pair's_order": {"agree": 3, "disagree": 0}, "mean_difference": 0.0433, "mean_absolute_difference_as_percent_of_the_mean_size": 42.6, "mean_absolute_difference_in_changes_between_members_as_percent_of_their_mean_size": 61.5}, "RPBE against r²SCAN+rVV10": {"on_each_member's_sign": {"agree": 3, "disagree": 0, "too_close_to_tell": 1}, "on_each_pair's_order": {"agree": 3, "disagree": 2, "too_close_to_tell": 1}, "mean_difference": 0.212, "mean_absolute_difference_as_percent_of_the_mean_size": 75.8, "mean_absolute_difference_in_changes_between_members_as_percent_of_their_mean_size": 176.0}}}, {"quantity": "the saddle's energy from the gas, in eV", "methods_and_checks": ["Plane-wave PAW DFT on slabs in the DFT code, with no zero-point terms. A learned potential proposed the structures, r²SCAN+rVV10 converged them, and any other method is a single point on those. This sort of step missed our check against measurements. Against 3 measured activation energies of hydrides' and HCl's sticking on Si(001) and Ge(001), with zero-point terms added and the lowest of our mechanisms for each, r²SCAN+rVV10 was off by 0.33 eV on average (98% of their mean size), and too low in each. On the same structures the error was 0.26 eV (77%) in HSE06-D3(BJ), 0.21 eV (62%) in rev-vdW-DF2, 0.19 eV (57%) in RPBE. An apparent activation energy of sticking is only a rough measure of the saddle's energy from the gas. RPBE has no dispersion term, so can put a state that dispersion binds, as it does a large adsorbed molecule, far too high. The methods' agreement is therefore also counted without it."], "members": [{"member": "B(CH₃)₃(g) → B(CH₃)₂* + CH₃*", "note": "Its own record lists a doubt.", "r²SCAN+rVV10": 0.02, "HSE06-D3(BJ)": -0.05, "rev-vdW-DF2": -0.33, "RPBE": 1.24, "ωB97M-V": -0.37}, {"member": "BH₃(g) → BH₂* + H*", "note": "A path with no barrier was found."}, {"member": "H₂O(g) → OH* + H*", "note": "Its own record lists a doubt.", "r²SCAN+rVV10": 0.22, "HSE06-D3(BJ)": 0.42, "rev-vdW-DF2": -0.06, "RPBE": 0.31}, {"member": "NH₃(g) → NH₂* + H*", "note": "Its own record lists a doubt.", "r²SCAN+rVV10": 0.3, "HSE06-D3(BJ)": 0.4, "rev-vdW-DF2": 0.19, "RPBE": 0.62, "ωB97M-V": 0.48}, {"member": "PH₃(g) → PH₂* + H*", "note": "Its own record lists a doubt.", "r²SCAN+rVV10": -0.24, "HSE06-D3(BJ)": -0.26, "rev-vdW-DF2": -0.3, "RPBE": 0.17, "ωB97M-V": -0.17}], "agreement": {"margin": 0.03, "all methods but RPBE": {"on_each_member's_sign": {"agree": 2, "disagree": 1, "too_close_to_tell": 1}, "on_each_pair's_order": {"agree": 4, "disagree": 1, "too_close_to_tell": 1}}, "all methods": {"on_each_member's_sign": {"agree": 1, "disagree": 3}, "on_each_pair's_order": {"agree": 2, "disagree": 3, "too_close_to_tell": 1}}, "HSE06-D3(BJ) against r²SCAN+rVV10": {"on_each_member's_sign": {"agree": 3, "disagree": 0, "too_close_to_tell": 1}, "on_each_pair's_order": {"agree": 5, "disagree": 0, "too_close_to_tell": 1}, "mean_difference": 0.0525, "mean_absolute_difference_as_percent_of_the_mean_size": 50.0, "mean_absolute_difference_in_changes_between_members_as_percent_of_their_mean_size": 51.1}, "rev-vdW-DF2 against r²SCAN+rVV10": {"on_each_member's_sign": {"agree": 2, "disagree": 1, "too_close_to_tell": 1}, "on_each_pair's_order": {"agree": 5, "disagree": 0, "too_close_to_tell": 1}, "mean_difference": -0.2, "mean_absolute_difference_as_percent_of_the_mean_size": 102.6, "mean_absolute_difference_in_changes_between_members_as_percent_of_their_mean_size": 57.1}, "ωB97M-V against r²SCAN+rVV10": {"on_each_member's_sign": {"agree": 2, "disagree": 0, "too_close_to_tell": 1}, "on_each_pair's_order": {"agree": 2, "disagree": 1}, "mean_difference": -0.0467, "mean_absolute_difference_as_percent_of_the_mean_size": 114.3, "mean_absolute_difference_in_changes_between_members_as_percent_of_their_mean_size": 105.6}, "RPBE against r²SCAN+rVV10": {"on_each_member's_sign": {"agree": 2, "disagree": 1, "too_close_to_tell": 1}, "on_each_pair's_order": {"agree": 4, "disagree": 2}, "mean_difference": 0.51, "mean_absolute_difference_as_percent_of_the_mean_size": 261.5, "mean_absolute_difference_in_changes_between_members_as_percent_of_their_mean_size": 191.2}}}, {"quantity": "the adsorption energy, in eV", "methods_and_checks": ["Plane-wave PAW DFT on slabs in the DFT code, with no zero-point terms. A learned potential proposed the structures, r²SCAN+rVV10 converged them, and any other method is a single point on those. This sort of step missed our check against measurements. Against 3 measured activation energies of hydrides' and HCl's sticking on Si(001) and Ge(001), with zero-point terms added and the lowest of our mechanisms for each, r²SCAN+rVV10 was off by 0.33 eV on average (98% of their mean size), and too low in each. On the same structures the error was 0.26 eV (77%) in HSE06-D3(BJ), 0.21 eV (62%) in rev-vdW-DF2, 0.19 eV (57%) in RPBE. An apparent activation energy of sticking is only a rough measure of the saddle's energy from the gas. RPBE has no dispersion term, so can put a state that dispersion binds, as it does a large adsorbed molecule, far too high. The methods' agreement is therefore also counted without it."], "members": [{"member": "B(CH₃)₃(g) → B(CH₃)₂* + CH₃*", "note": "Its own record lists a doubt.", "r²SCAN+rVV10": -0.42, "HSE06-D3(BJ)": -0.44, "rev-vdW-DF2": -0.74, "RPBE": 0.76, "ωB97M-V": -0.65}, {"member": "H₂O(g) → OH* + H*", "note": "Its own record lists a doubt. The program warned of one of its states in rev-vdW-DF2 and RPBE.", "r²SCAN+rVV10": -0.34, "HSE06-D3(BJ)": -0.3, "rev-vdW-DF2": -0.34, "RPBE": -0.08}, {"member": "NH₃(g) → NH₂* + H*", "note": "Its own record lists a doubt. The program warned of one of its states in RPBE.", "r²SCAN+rVV10": -0.25, "HSE06-D3(BJ)": -0.23, "rev-vdW-DF2": -0.24, "RPBE": 0.01, "ωB97M-V": -0.24}, {"member": "PH₃(g) → PH₂* + H*", "note": "Its own record lists a doubt. The program warned of one of its states in rev-vdW-DF2 and RPBE.", "r²SCAN+rVV10": -0.27, "HSE06-D3(BJ)": -0.31, "rev-vdW-DF2": -0.28, "RPBE": 0.11, "ωB97M-V": -0.32}], "agreement": {"margin": 0.03, "all methods but RPBE": {"on_each_member's_sign": {"agree": 4, "disagree": 0}, "on_each_pair's_order": {"agree": 4, "disagree": 0, "too_close_to_tell": 2}}, "all methods": {"on_each_member's_sign": {"agree": 1, "disagree": 2, "too_close_to_tell": 1}, "on_each_pair's_order": {"agree": 1, "disagree": 4, "too_close_to_tell": 1}}, "HSE06-D3(BJ) against r²SCAN+rVV10": {"on_each_member's_sign": {"agree": 4, "disagree": 0}, "on_each_pair's_order": {"agree": 4, "disagree": 0, "too_close_to_tell": 2}, "mean_difference": 0.0, "mean_absolute_difference_as_percent_of_the_mean_size": 9.4, "mean_absolute_difference_in_changes_between_members_as_percent_of_their_mean_size": 48.3}, "rev-vdW-DF2 against r²SCAN+rVV10": {"on_each_member's_sign": {"agree": 4, "disagree": 0}, "on_each_pair's_order": {"agree": 5, "disagree": 0, "too_close_to_tell": 1}, "mean_difference": -0.08, "mean_absolute_difference_as_percent_of_the_mean_size": 26.6, "mean_absolute_difference_in_changes_between_members_as_percent_of_their_mean_size": 172.4}, "ωB97M-V against r²SCAN+rVV10": {"on_each_member's_sign": {"agree": 3, "disagree": 0}, "on_each_pair's_order": {"agree": 2, "disagree": 0, "too_close_to_tell": 1}, "mean_difference": -0.09, "mean_absolute_difference_as_percent_of_the_mean_size": 30.9, "mean_absolute_difference_in_changes_between_members_as_percent_of_their_mean_size": 141.2}, "RPBE against r²SCAN+rVV10": {"on_each_member's_sign": {"agree": 1, "disagree": 2, "too_close_to_tell": 1}, "on_each_pair's_order": {"agree": 2, "disagree": 3, "too_close_to_tell": 1}, "mean_difference": 0.52, "mean_absolute_difference_as_percent_of_the_mean_size": 162.5, "mean_absolute_difference_in_changes_between_members_as_percent_of_their_mean_size": 496.6}}}, {"quantity": "the reaction energy, in eV", "methods_and_checks": ["Plane-wave PAW DFT on slabs in the DFT code, with no zero-point terms. A learned potential proposed the structures, r²SCAN+rVV10 converged them, and any other method is a single point on those. This sort of step missed our check against measurements. Against 3 measured activation energies of hydrides' and HCl's sticking on Si(001) and Ge(001), with zero-point terms added and the lowest of our mechanisms for each, r²SCAN+rVV10 was off by 0.33 eV on average (98% of their mean size), and too low in each. On the same structures the error was 0.26 eV (77%) in HSE06-D3(BJ), 0.21 eV (62%) in rev-vdW-DF2, 0.19 eV (57%) in RPBE. An apparent activation energy of sticking is only a rough measure of the saddle's energy from the gas. RPBE has no dispersion term, so can put a state that dispersion binds, as it does a large adsorbed molecule, far too high. The methods' agreement is therefore also counted without it."], "members": [{"member": "B(CH₃)₃(g) → B(CH₃)₂* + CH₃*", "note": "Its own record lists a doubt.", "r²SCAN+rVV10": -2.25, "HSE06-D3(BJ)": -2.51, "rev-vdW-DF2": -2.46, "RPBE": -0.76, "ωB97M-V": -2.96}, {"member": "BH₃(g) → BH₂* + H*", "note": "Its own record lists a doubt.", "r²SCAN+rVV10": -3.77, "HSE06-D3(BJ)": -4.01, "rev-vdW-DF2": -3.95, "RPBE": -3.17, "ωB97M-V": -4.29}, {"member": "H₂O(g) → OH* + H*", "note": "Its own record lists a doubt.", "r²SCAN+rVV10": -3.28, "HSE06-D3(BJ)": -3.41, "rev-vdW-DF2": -3.44, "RPBE": -2.7}, {"member": "NH₃(g) → NH₂* + H*", "note": "Its own record lists a doubt.", "r²SCAN+rVV10": -3.17, "HSE06-D3(BJ)": -3.36, "rev-vdW-DF2": -3.35, "RPBE": -2.51, "ωB97M-V": -3.72}, {"member": "PH₃(g) → PH₂* + H*", "note": "Its own record lists a doubt.", "r²SCAN+rVV10": -3.27, "HSE06-D3(BJ)": -3.6, "rev-vdW-DF2": -3.46, "RPBE": -2.53, "ωB97M-V": -3.83}], "agreement": {"margin": 0.03, "all methods but RPBE": {"on_each_member's_sign": {"agree": 5, "disagree": 0}, "on_each_pair's_order": {"agree": 9, "disagree": 0, "too_close_to_tell": 1}}, "all methods": {"on_each_member's_sign": {"agree": 5, "disagree": 0}, "on_each_pair's_order": {"agree": 8, "disagree": 1, "too_close_to_tell": 1}}, "HSE06-D3(BJ) against r²SCAN+rVV10": {"on_each_member's_sign": {"agree": 5, "disagree": 0}, "on_each_pair's_order": {"agree": 9, "disagree": 0, "too_close_to_tell": 1}, "mean_difference": -0.23, "mean_absolute_difference_as_percent_of_the_mean_size": 7.3, "mean_absolute_difference_in_changes_between_members_as_percent_of_their_mean_size": 14.9}, "rev-vdW-DF2 against r²SCAN+rVV10": {"on_each_member's_sign": {"agree": 5, "disagree": 0}, "on_each_pair's_order": {"agree": 9, "disagree": 0, "too_close_to_tell": 1}, "mean_difference": -0.184, "mean_absolute_difference_as_percent_of_the_mean_size": 5.8, "mean_absolute_difference_in_changes_between_members_as_percent_of_their_mean_size": 3.5}, "ωB97M-V against r²SCAN+rVV10": {"on_each_member's_sign": {"agree": 4, "disagree": 0}, "on_each_pair's_order": {"agree": 6, "disagree": 0}, "mean_difference": -0.585, "mean_absolute_difference_as_percent_of_the_mean_size": 18.8, "mean_absolute_difference_in_changes_between_members_as_percent_of_their_mean_size": 12.4}, "RPBE against r²SCAN+rVV10": {"on_each_member's_sign": {"agree": 5, "disagree": 0}, "on_each_pair's_order": {"agree": 8, "disagree": 0, "too_close_to_tell": 2}, "mean_difference": 0.814, "mean_absolute_difference_as_percent_of_the_mean_size": 25.9, "mean_absolute_difference_in_changes_between_members_as_percent_of_their_mean_size": 62.2}}}]}